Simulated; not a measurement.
{"formula": "MgAl2O4", "space_group": "Fd-3m", "property": "the optical frequencies, with the atoms that move in each", "method": {"name": "lattice dynamics at Γ, starting from the crystal as relaxed in HSE06+D3", "program": "our DFT code", "run_in": "HSE06+D3", "as_run": ["Our DFT code calculated the vibrations at Γ by perturbation theory in HSE06+D3, for the relaxed crystal."], "in_general": "The harmonic frequencies at the zone centre of the primitive cell are calculated in the ground state's own method and magnetic order, for a metal or an insulator. They leave out the longitudinal shift, anharmonicity and the rest of the zone, so they can't show that a crystal is stable. Against 15 or more crystals' measurements, r²SCAN's and HSE06's highest frequency was typically 2 or 3% off, more if soft. Our DFT code gives the force constants, or VASP the forces on displaced atoms, from which our own scripts take them. The scripts impose the crystal's symmetry and the acoustic sum rule, and find the modes."}, "notes": ["Our DFT code calculated the vibrations at Γ by perturbation theory in HSE06+D3, for the relaxed crystal."], "values": {"lowest_optical_vibration_at_Γ_in_cm⁻¹": 268, "highest_vibration_at_Γ_without_the_longitudinal_shift_in_cm⁻¹": 794}, "structure": {"origin_choice": 2, "cell": {"a": 8.015}, "sites": [["Mg", "8a", 0.125, 0.125, 0.125], ["Al", "16d", 0.5, 0.5, 0.5], ["O", "32e", 0.2634, 0.2634, 0.2634]], "relaxed_in": "HSE06+D3", "starting_structure": "a measured one from the Crystallography Open Database"}, "notes_on_the_results": {"notes": ["Optical vibrations at Γ in cm⁻¹, each with the element that has the largest share of its kinetic energy: 268 (×3, 78% Al), 312 (×3, 50% Mg), 321 (×3, 70% Mg), 358 (×3, 100% O), 408 (×2, 100% Al), 420 (×2, 100% O), 480 (×3, 78% O), 498 (×3, 53% Al), 581 (×3, 77% O), 598 (×3, 49% Al), 622 (×2, 100% O), 680 (100% Al), 694 (×3, 93% O), 701 (×3, 63% O), 777 (100% O), 794 (100% O). In a polar crystal these are the transverse frequencies.", "Each element's frequency in cm⁻¹, if one of its atoms moved in every primitive cell, all in step, with the other atoms held, as a root mean square over sites and directions: Mg 417, Al 467 and O 545. The root mean square of all the frequencies at Γ, with the three acoustic ones as zero, is 507 cm⁻¹."]}, "run_times": {"this_calculation": ["Our DFT code, HSE06+D3 DFPT Γ-point phonons with their ground state (14 atoms, 4×4×4 k-mesh): 1.7 min on 16 vCPUs (Intel Xeon)."]}}